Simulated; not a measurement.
{"formula": "Sc2Ru4Al3", "space_group": "P-3m1", "property": "electric field gradients and quadrupole couplings", "method": {"name": "r²SCAN", "program": "dft", "known_error": "In our tests on 74 crystals, 83 quadrupole couplings of various elements lay typically 10% from the measured ones, and within 25% four times in five, though small ones can be far off."}, "notes": ["The gradients are for atoms at rest. Vzz is the tensor's principal value of largest size. A coupling is the size of eQVzz/h, for the isotope's tabulated quadrupole moment Q (Stone, IAEA, INDC(NDS)-0833, 2021). A site's number counts its element's sites in the structure's order."], "caution": "Some of these results are doubtful; see the notes after them.", "structure": {"cell": {"a": 4.37, "c": 8.19}, "sites": [["Sc", "2d", "1/3", "2/3", 0.2136], ["Ru", "2c", 0, 0, 0.3501], ["Ru", "2d", "1/3", "2/3", 0.8916], ["Al", "1a", 0, 0, 0], ["Al", "2d", "1/3", "2/3", 0.58]], "relaxed_in": "r²SCAN", "starting_structure": "a calculated one from the Alexandria database"}, "values": {"sites": {"Sc": {"Vzz_1e21_V_per_m2": 2.02, "asymmetry": 0.01, "isotope": "45Sc", "quadrupole_coupling_size_MHz": 10.7, "highest_NQR_line_MHz": 2.3}, "Ru1": {"Vzz_1e21_V_per_m2": -3.32, "asymmetry": 0.01, "isotope": "101Ru", "quadrupole_coupling_size_MHz": 36.9, "highest_NQR_line_MHz": 11.1}, "Ru2": {"Vzz_1e21_V_per_m2": 3.22, "asymmetry": 0.01, "isotope": "101Ru", "quadrupole_coupling_size_MHz": 35.8, "highest_NQR_line_MHz": 10.7}, "Al1": {"Vzz_1e21_V_per_m2": 0.37, "asymmetry": 0.03, "Vzz_axis": "along c (towards a neighbouring Ru)", "isotope": "27Al", "quadrupole_coupling_size_MHz": 1.32, "highest_NQR_line_MHz": 0.396}, "Al2": {"Vzz_1e21_V_per_m2": 0.55, "asymmetry": 0.03, "Vzz_axis": "along c (towards a neighbouring Ru)", "isotope": "27Al", "quadrupole_coupling_size_MHz": 1.94, "highest_NQR_line_MHz": 0.583}}}, "ground_state": {"method": "r²SCAN", "program": "dft", "energy_above_hull_meV_per_atom": 35, "magnetic_order": "none"}, "notes_on_the_results": {"notes": ["By Löwdin's projections, Al1's p orbital along the axis of Vzz holds 0.82 electrons, and the two across it 0.76 each on average; Al2's p orbital along the axis of Vzz holds 0.73 electrons, and the two across it 0.77 each on average. These counts move charge from anions to cations, so they compare only between sites with like neighbours, and to about 0.03 electron. In our tests an imbalance of under 0.2 electron followed the gradient poorly.", "At Sc, Ru1 and Ru2, a coarser mesh of k-points may change the gradient by up to a quarter, or by 0.04 × 10²¹ V/m² where it is small.", "The remaining notes are on the crystal's structure and ground state.", "The crystal's relaxation began in space group C2/m with 9 atoms in the primitive cell, and ended within 0.03 Å of the higher symmetry of space group P-3m1."]}, "run_times": {"this_property": ["r²SCAN single point with electric field gradients, 2 runs (9 atoms): 18 s (1,350 k-points) and 29 s (2,880 k-points) on 16 vCPUs (AMD EPYC).", "r²SCAN single point (9 atoms, 720 k-points): 15 s on 16 vCPUs (AMD EPYC).", "Together these used 17 vCPU-minutes."]}}